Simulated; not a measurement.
{"formula": "HgCdS2", "space_group": "Pna2_1", "property": "large polarons", "method": {"name": "r²SCAN+rVV10, by Fröhlich's model and Feynman's solution of it, from the band masses, the Born charges and the vibrations at Γ, with the response to a field in r²SCAN", "program": "dft", "known_error": "In our tests on six simple semiconductors and halides, the electrons' coupling lay within 20% of the value that follows from measurements in five (listed by Devreese, arXiv:cond-mat/0004497) and was half of it in CuCl (whose measured phonon we took from memory), and holes, edges of d or f bands and compounds of Pb, Bi or Po weren't tested."}, "notes": ["Spin–orbit coupling is left out. Where an edge is made of the levels of Hg, other than s levels, it can change that carrier's mass severalfold, and the other values change with the mass.", "Masses are in electron masses, at the polar phonons' energy from each band edge, and α is the Fröhlich coupling. The model leaves out short-range forces, which can trap a carrier whatever its α.", "The remaining notes are on the crystal's structure and ground state.", "Without spin–orbit coupling, a narrow gap in r²SCAN+rVV10 of a compound of Sb, Te, Hg or Tl can be too wide as well as too narrow."], "caution": "Some of these results are doubtful; see the notes after them.", "structure": {"cell": {"a": 7.2, "b": 8.304, "c": 6.777}, "sites": [["Hg", "4a", 0.0834, 0.1245, 0], ["Cd", "4a", 0.0838, 0.6245, 0.0002], ["S", "4a", 0.0821, 0.6237, 0.6261], ["S", "4a", 0.0844, 0.1269, 0.6224]], "relaxed_in": "r²SCAN+rVV10", "starting_structure": "a calculated one from the Alexandria database"}, "values": {"electron_frohlich_coupling": 0.463, "electron_polaron_binding_meV": 13, "electron_polaron_mass_m_e": 0.097, "hole_frohlich_coupling": 1.3, "hole_polaron_binding_meV": 36, "hole_polaron_mass_m_e": 1.2, "mean_longitudinal_polar_phonon_meV": 27}, "ground_state": {"method": "r²SCAN+rVV10", "program": "dft", "energy_above_hull_meV_per_atom": 25, "magnetic_order": "none"}, "notes_on_the_results": {"notes": ["ε∞ is 6.98 and ε₀ is 13.2, and 1/ε∞ − 1/ε₀, as a mean over directions, is 0.0675. The longitudinal polar modes that screen most lie between 7 and 36 meV. One mean stands for them only roughly.", "Electrons, at Γ: the conductivity mass is 0.090, and α uses ⟨√m⟩² = 0.087. Summed over the polar modes, α is 0.46, and with a mean phonon of 27 meV the length √(ħ/2mω) is 40.2 Å. The polaron is bound by 12.7 meV, and its mass is 0.097.", "Holes, at Γ: the conductivity mass is 0.94, and α uses ⟨√m⟩² = 0.68, over 2 bands. Summed over the polar modes, α is 1.30, and with a mean phonon of 27 meV the length √(ħ/2mω) is 14.4 Å. The polaron is bound by 35.9 meV, and its mass is 1.2. With the band's anisotropy, the coupling adds to the polaron's mass, to first order, as α = 1.51 would in a round band. By direction and band, the masses run from about 0.081 to 1.5 or more, so one mass stands for them only roughly.", "Each band within 0.12 eV of an edge is calculated out to 0.4 Å⁻¹ from it, and interpolated smoothly between the calculated directions. The conductivity mass is from the carriers' mean squared speed in those bands, by Boltzmann's weights. Their kT is set to two fifths of the phonons' energy, so that a parabolic band's current would be carried at that energy.", "For the coupling and the range of masses, a band is taken as a parabola in each direction, which understates α and the polaron's mass where it flattens further out. Where it doesn't reach the phonons' energy, the parabola is fitted where it comes nearest to that, and is rough. In the coupling, a split-off band counts by its Boltzmann factor at 300 K, or is left out if it's over 0.04 eV away and flat in some direction. A polaron's mass is the conductivity mass times the factor that Feynman's whole solution gives for the ellipsoid that best fits its band.", "With so narrow a calculated gap, ε∞ and a light band's mass can be far off, and the polarons' values with them."]}, "run_times": {"this_property": ["r²SCAN+rVV10 finite-difference Γ-point phonons with their ground state (16 atoms, 96 k-points): 4.2 min on 16 vCPUs (AMD EPYC).", "r²SCAN DFPT permittivity and Born charges with their ground state (16 atoms, 96 k-points, further k-points of its own for the field's response): 2.8 min on 16 vCPUs (AMD EPYC).", "r²SCAN+rVV10 single point with band energies (16 atoms, 72 k-points, bands at 56 k-points): 27 s on 16 vCPUs (AMD EPYC).", "Together these used 2.0 vCPU-hours."]}}